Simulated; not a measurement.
{"formula": "Mn2Rh3Ge", "space_group": "Cmmm", "property": "magnetic ground state among collinear orders", "method": {"name": "r²SCAN", "program": "dft", "known_error": "On metals of V to Ni other than oxides and halides in our tests, it told rightly whether a magnet has a net moment or is an antiferromagnet in 82 of 96, made strong magnets' net moments 14% too large on average, and gave moments to 13 of 22 that have no magnetic order. Its competing phases and elements may have used any of our builds. Put on one zero, their energies agreed within 0.13 meV per atom in nine of ten, but about one magnetic run in fifty ended in another state."}, "notes": ["The moments are spins alone, and a site's is that within a sphere whose radius is about 0.4 of its atom's shortest bond.", "A label such as Mn1 counts that element's sites, in the structure's order.", "The polarisation is averaged over about 0.1 eV.", "Moments that are too large can reverse the polarisation's sign, as they do in iron.", "In our tests r²SCAN made most magnetic metals' net moments too large, a few by over half. A weak moment can be several times too large, and even a large one may not be real.", "r²SCAN's large moments on Mn made several metals' volumes over 5% too large in our tests."], "caution": "Some of these results are doubtful; see the notes after them.", "values": {"magnetic_order": "ferromagnetic", "kind_of_order_is_decided_in_this_method": true, "net_moment_μB_per_formula_unit": 9.39, "magnetisation_T": 1.31, "site_moments_μB": {"Mn1": 4.02, "Mn2": 3.9, "Mn3": 3.95, "Rh1": 0.52, "Rh2": 0.46}, "spin_polarisation_at_fermi_level_percent": 23, "list_of_orders": [{"order": "parallel spins", "energy_meV_per_magnetic_atom": 0}, {"order": "spins opposed in all of the Mn1–Mn3 pairs at 3.03 Å, none of the Mn3–Mn3 pairs at 3.03 Å and all of the Mn1–Mn2 pairs at 3.03 Å", "energy_meV_per_magnetic_atom": 33}, {"order": "spins opposed in none of the Mn1–Mn3 pairs at 3.03 Å, none of the Mn3–Mn3 pairs at 3.03 Å and half of the Mn1–Mn2 pairs at 3.03 Å", "energy_meV_per_magnetic_atom": 42}]}, "structure": {"cell": {"a": 4.278, "b": 12.866, "c": 6.068}, "sites": [["Mn", "2a", 0, 0, 0], ["Mn", "2d", 0, 0, 0.5], ["Mn", "4i", 0, 0.3334, 0], ["Rh", "4l", 0, 0.5, 0.2535], ["Rh", "8n", 0, 0.1707, 0.2625], ["Ge", "4j", 0, 0.3411, 0.5]], "relaxed_in": "r²SCAN", "starting_structure": "a calculated one from the Alexandria database"}, "ground_state": {"method": "r²SCAN", "program": "dft", "energy_above_hull_meV_per_atom": 21}, "notes_on_the_results": {"notes": ["By their coarse meshes of k-points, the list's energies can be several meV off.", "The crystal lies 21 meV per atom above another structure of this formula, one built by analogy with a form of Mg₂Rh₃Ge, in space group P-3m1.", "This is the lowest state found from 19 collinear starts. The list's distances and energies, per Mn, are from rougher runs with fewer k-points, on the structure relaxed from parallel spins. With the two compared states relaxed and with the full k-points, the best other state lies 28 meV per Mn higher. The list leaves out further states, from +48 up."]}}